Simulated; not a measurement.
{"formula": "BaEr2Se4", "space_group": "Pnma", "property": "Bader charges", "method": {"name": "r²SCAN+rVV10, with Bader's analysis of the density", "program": "our DFT code", "known_error": "In our tests on ten compounds of lanthanides with 4f in the core, our DFT code's charge on the lanthanide was 0.03 to 0.08 e higher than VASP's, and no other element's differed by more."}, "notes": ["A Bader charge is not an oxidation state: in a salt it's usually smaller, and in an alloy it also counts how the atoms share the space.", "Our own script averages the atoms' charges, and gives any maximum of the density on a bond between two like atoms of a non-metal or metalloid to those atoms.", "The remaining notes are on the crystal's structure and ground state.", "Er is calculated as trivalent, with its 4f electrons held in the core, so their moment and levels are left out. Its PAW file is pslibrary's, regenerated with an added f projector that was set by agreement with VASP.", "The gap in r²SCAN+rVV10 is typically 20 to 30% too narrow, by our tests."], "structure": {"cell": {"a": 12.664, "b": 4.136, "c": 14.964}, "sites": [["Ba", "4c", 0.2403, 0.25, 0.1653], ["Er", "4c", 0.0633, 0.25, 0.3914], ["Er", "4c", 0.0796, 0.25, 0.9006], ["Se", "4c", 0.0855, 0.25, 0.5766], ["Se", "4c", 0.294, 0.25, 0.8398], ["Se", "4c", 0.3749, 0.25, 0.5252], ["Se", "4c", 0.4754, 0.25, 0.2832]], "relaxed_in": "r²SCAN+rVV10", "starting_structure": "a measured one from the Crystallography Open Database"}, "values": {"mean_charges_e": {"Ba": 1.45, "Er": 1.91, "Se": -1.32}, "mean_basin_volumes_Å3": {"Ba": 26.5, "Er": 15.7, "Se": 34.5}}, "ground_state": {"method": "r²SCAN+rVV10", "program": "our DFT code", "energy_above_hull_meV_per_atom": 0, "magnetic_order_without_4f_moments": "none"}, "run_times": {"this_property": ["Our DFT code, r²SCAN+rVV10 single point with Bader charges (28 atoms, 60 k-points): 43 s on 16 vCPUs (AMD EPYC)."]}}